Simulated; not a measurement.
{"formula": "CrMnRh6", "space_group": "P4/mmm", "property": "magnetic moments under pressure", "method": {"name": "r²SCAN, from cells of slightly less and more volume with the shape and atoms relaxed, at 0 K", "program": "dft", "known_error": "In our tests of r²SCAN on three strongly magnetic metals, the net moment's fall with pressure was within 12% of the measured one in two of them, but three times too small in YFe₂, and in 29 crystals whose d ln m/d ln V was 1 or more, another meta-GGA found no magnetic order in half, and typically differed by a factor of two in the rest."}, "notes": ["The remaining notes are on the crystal's structure and ground state.", "r²SCAN puts the magnetic metals Cr, Fe and Co too low in energy beside many of their compounds, so one that has been made can seem unstable, most of all where that element is among its competing phases.", "r²SCAN can give a metal moments that are too large, or that the real one lacks, and can choose the wrong order."], "structure": {"cell": {"a": 5.369, "c": 3.786}, "sites": [["Cr", "1a", 0, 0, 0], ["Mn", "1c", 0.5, 0.5, 0], ["Rh", "2f", 0, 0.5, 0], ["Rh", "4k", 0.2472, 0.2472, 0.5]], "relaxed_in": "r²SCAN", "starting_structure": "a calculated one from the Alexandria database"}, "values": {"log_moment_slope_with_log_volume": 1.09, "hydrostatic_bulk_modulus_GPa": 227}, "ground_state": {"method": "r²SCAN", "program": "dft", "energy_above_hull_meV_per_atom": 7, "magnetic_order": "antiferromagnetic"}, "notes_on_the_results": {"notes": ["With 2% less and more volume (steps of 0.02 in ln V), and the shape and atoms relaxed, in the same magnetic order, the pressure changes by +4.75 and −4.31 GPa, which is a bulk modulus of 227 GPa. Each 1% of volume changes a by 0.34% and c by 0.31%.", "The integral of the spin density's size, which is 0.96 μB per atom, changes by −2.24% when squeezed and by +2.11% when stretched, so d ln m/d ln V is 1.09."]}, "run_times": {"this_property": ["r²SCAN relaxation in a fixed cell, 5 runs (16 atoms, 392 k-points, spin-polarised): from 25 s (2 steps) to 39 s (3 steps) on 16 vCPUs (AMD EPYC), summing to 2.6 min."]}}